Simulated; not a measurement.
{"property": "capture of carriers at a defect's level", "host": "monoclinic HfO₂", "formula": "HfO2", "space_group": "P2_1/c", "defect": "Lu on a site of Hf next to an interstitial F", "symbol": "Lu_Hf–F_i", "level": "(-1/-2)", "method": "Every value is calculated by DFT, and not measured, in our plane-wave PAW DFT code. Each is under its method's name: the screened hybrid HSE06; DD-r²SCAN, which is r²SCAN with a share of 1/ε∞ = 0.22 of unscreened exact exchange; the middle-range hybrid HISS; or plain r²SCAN, whose gap is too narrow. The cell has 144 sites, on r²SCAN's lattice, with one mean-value k-point and smooth cutoffs centred on 510 eV (HSE06 and HISS) and 570 eV (DD-r²SCAN and r²SCAN). Each charge's start came from a search of many sites, shapes and spins in r²SCAN and HSE06, on an earlier build. HSE06 relaxed those starts. To find two states that a downhill path joins, one charge's structure is then given the other charge and relaxed. Each method relaxed both states at those spins, and followed each along the line through the minima, with closed shells kept unpolarised. Lower electronic states were searched for at both minima's structures, and not at the other points. The points take a looser SCF tolerance than the default, which moved a test's energy by under 0.2 meV. Where the carrier leaves its orbital on the defect, the difference of the two curves is extended as a straight line. Levels have Kumagai and Oba's correction (Phys. Rev. B 89, 195205), and count from that method's own band edges. The ions beyond the cell are added, as a second vibration that a point charge displaces, to the relaxation energies, Huang–Rhys factors, light, barriers and cross-sections. Cross-sections follow Alkauskas, Yan and Van de Walle (Phys. Rev. B 90, 075202), on each method's anharmonic curves. All take HSE06's electron–phonon coupling with the bands within 26 meV of the edge, uncorrected for the cell's charge, and a point charge's Sommerfeld factor at HSE06's harmonic mean mass. That analysis is by our own code. There is no spin–orbit coupling, dispersion term, vibrational entropy or narrowing of the gap by vibrations.", "lab_check": {"result": "This kind missed most of the marks that were set before it was compared with measurements. Only its levels passed. The figures are HSE06's, mostly for Si, Ge and GaN, and no gate oxide or silicon nitride was checked.", "levels": "Passed in HSE06 and DD-r²SCAN, and missed in the other two. 55 of 57 were found, and missed by 0.13 eV on average (10% of the gap), and by up to 0.67. DD-r²SCAN's missed by 0.13, HISS's by 0.18 and r²SCAN's by 0.28. Differences within a host missed by 0.14 eV, which is 90% of their mean size, though those over 0.2 eV had the right sign in 93% of pairs. The only three in oxides (Ga₂O₃ and ZnO) were all about 0.4 eV too shallow (34 to 71% of their depth). HSE06's gaps of GaN and AlN are 8% too narrow, and the other hybrids' 5 to 16% too wide. Oxides' gaps may be further off.", "relaxation_energies": "Missed. 20 were too large by 0.17 eV on average (53% of the measured mean), as an offset and not a factor, and the other hybrids' were larger still. In GaN about 0.07 eV of that comes from how the measured ones are defined. Changes within a host were good to 28%, and those over 0.1 eV had the right sign in 96% of pairs. Ten phonon energies were 37% too low, largely as they leave out the ions beyond the cell.", "light": "Missed. All 16 energies were too low, by 0.45 eV on average (17%; DD-r²SCAN's missed by 12% and HISS's by 11%) and by up to 1.3 in ZnO, though changes over 0.2 eV within a host all had the right sign. Ten widths in GaN were within 11% on average, but their order was unreliable.", "cross_sections": "Missed badly. 30 of 44 got a value. The 16 that release under three times their relaxation energy were off by a median factor of 10, and by up to 10⁵. The other 14 were off by a median factor of about 6,000, and by up to 10¹⁰ or more, nearly all too low, as were all 7 at attractive centres.", "barriers": "Missed. The cross-sections' own had a value for only 11, which missed by 0.02 eV on average, or as much as their size. Of the 16 classical barriers on the curves, 8 were under 0.1 eV, and the rest were 0.12 to 2.3 eV. So a high barrier or a small cross-section here doesn't show that the real capture is slow."}, "known_error": "A random sample, of 69 levels of 25 defects, was repeated in HSE06 in a cell about twice as large, at one k-point. In gaps over 2 eV the levels moved by 0.3% of the gap on average, the relaxation energies by 1.5% of their mean and the barriers by 5% of theirs. In narrower gaps those were 1.3%, 7% and 27%, the last mostly in a few cases. Cross-sections typically moved under twofold, but at worst by over 10⁵ (in Ge). By the later, fuller set of those repeats, about one in nine distances between the minima, and one in seven Huang–Rhys factors, moved by 10% or more. Searching 26 crossings in all coordinates changed their barriers by about 20% of their mean, and lowered 5 by over 0.1 eV. In a small cell, VASP's HSE06 repeated 172 sums of the two relaxation energies to 0.3% of their mean in the wider gaps, and to 0.5% in the narrower. In one more it ended in another electronic state, and was 55% higher. A barrier that rests on an extended curve is rough. Searching 61 defects again, with three times the random moves, found a lower state at 7 of their 183 stable charges (4%).", "definitions": "Q is the mass-weighted distance along the straight line from the higher charge's minimum (x = 0) to the lower's (x = 1). A charge's relaxation energy is its energy at the other's structure above its own minimum. Its phonon energy is from the cell's curvature along Q about that minimum, and its Huang–Rhys factor counts the phonons in its relaxation. A barrier on the curves is the least classical energy at which the two states meet, with the carrier at its band's edge. Tunnelling or a crossing off the line can make a real activation energy far lower, and a repulsive centre's field adds to it. Marcus's is (released − λ)²/4λ, for the mean relaxation energy λ, where the two are within twofold. A capture is inverted if it releases more than the final charge's relaxation energy. Light's energies are vertical ones, between the level and that band's edge. They're given where they lie in the gap and both charges keep the carrier on the defect, and don't show that it glows. A width is at half height, for a Gaussian. It takes one vibration along the line for all those in the cell, and so is narrower than they would give wherever soft and stiff ones both take part. A cross-section is for direct capture by many phonons alone, into one final structure, and is the coefficient over √(3kT/m), with the density-of-states mass. It leaves out capture through excited or hydrogen-like states, other vibrations, Auger capture and light, so a real one can be far larger. The carrier is taken to be in its band, though many oxides trap holes by themselves. A host's atom between the sites, with an empty site beside it, has sometimes just swung aside by about 1 Å, with its bonds whole. A small v is a vacancy.", "notes_with_values_in_HSE06_unless_they_name_another_method": ["In this host HSE06 traps a hole with no defect, about 0.11 eV from its band's edge. So a defect binds one only by as much as its level is deeper than that.", "Some of these results are doubtful; see the notes after them."], "band_gap_eV": {"HSE06": 5.72, "DD-r²SCAN": 6.58, "HISS": 6.58, "r²SCAN": 4.59}, "level_above_valence_band_eV": {"HSE06": 1.54, "DD-r²SCAN": 2.01, "HISS": 2.06, "r²SCAN": 0.88}, "distance_between_the_minima_u½Å": {"HSE06": 3.43, "DD-r²SCAN": 3.51, "HISS": 3.55, "r²SCAN": 3.28}, "longest_move_of_an_atom_Å": {"HSE06": 0.25, "DD-r²SCAN": 0.24, "HISS": 0.24, "r²SCAN": 0.23}, "part_of_each_relaxation_energy_from_ions_beyond_the_cell_eV": 0.28, "states": [{"charge": -1, "net_spin_μB": 1, "structure_in_HSE06": "One Lu lies on a 7-fold site of Hf, with 7 O at 2.16 to 2.36 Å and 1 F at 2.40 Å. One F lies between the sites, with 7 O at 2.17 to 2.81 Å, 2 Hf at 2.20 to 2.39 Å and 1 Lu at 2.40 Å. Those two atoms are 2.40 Å apart.", "relaxation_is_a_rough_one_from_an_extended_curve_in": "HSE06 and r²SCAN", "relaxation_energy_eV": {"HSE06": 1.42, "DD-r²SCAN": 1.48, "HISS": 1.6, "r²SCAN": 1.25}, "phonon_energy_meV": {"HSE06": 30, "DD-r²SCAN": 30, "HISS": 30, "r²SCAN": 28}, "Huang_Rhys_factor": {"HSE06": 42.0, "DD-r²SCAN": 44.0, "HISS": 47.0, "r²SCAN": 38.0}}, {"charge": -2, "net_spin_μB": 0, "structure_in_HSE06": "One Lu lies on a 7-fold site of Hf, with 7 O at 2.17 to 2.41 Å and 1 F at 2.44 Å. One F lies between the sites, with 2 Hf at 2.17 to 2.26 Å, 7 O at 2.31 to 2.79 Å and 1 Lu at 2.44 Å. Those two atoms are 2.44 Å apart.", "relaxation_energy_eV": {"HSE06": 1.72, "DD-r²SCAN": 1.75, "HISS": 1.8, "r²SCAN": 1.55}, "phonon_energy_meV": {"HSE06": 32, "DD-r²SCAN": 32, "HISS": 32, "r²SCAN": 32}, "Huang_Rhys_factor": {"HSE06": 48.0, "DD-r²SCAN": 49.0, "HISS": 50.0, "r²SCAN": 43.0}}], "electron_capture": {"reaction": "Lu_Hf–F_i(-1) + e⁻ → Lu_Hf–F_i(-2)", "centre": "repulsive", "energy_released_eV": {"HSE06": 4.18, "DD-r²SCAN": 4.57, "HISS": 4.52, "r²SCAN": 3.7}, "Marcus's_barrier_eV": {"HSE06": 1.09, "DD-r²SCAN": 1.35, "HISS": 1.17, "r²SCAN": 0.95}, "emitted_light_eV": {"HSE06": 2.46, "DD-r²SCAN": 2.81, "HISS": 2.71, "r²SCAN": 2.16}, "its_width_at_0_K_eV": {"HSE06": 0.63, "DD-r²SCAN": 0.63, "HISS": 0.63, "r²SCAN": 0.61}, "absorbed_light_that_frees_the_carrier_eV": {"DD-r²SCAN": 6.05, "HISS": 6.12}, "direct_multiphonon_cross_section_at_300_K_cm²": {"HSE06": "under 1e-24", "DD-r²SCAN": "under 1e-24", "HISS": "under 1e-24", "r²SCAN": "under 1e-24"}, "in_HSE06": {"coupling_eV_per_u½Å": 0.0063, "coupling_taken_at": "Lu_Hf–F_i(-1)", "Sommerfeld_factor_at_300_K": 0.009}}, "hole_capture": {"reaction": "Lu_Hf–F_i(-2) + h⁺ → Lu_Hf–F_i(-1)", "centre": "attractive", "energy_released_eV": {"HSE06": 1.54, "DD-r²SCAN": 2.01, "HISS": 2.06, "r²SCAN": 0.88}, "barrier_rests_on_an_extended_curve_in": "HSE06, DD-r²SCAN, HISS and r²SCAN", "barrier_on_the_curves_eV": {"HSE06": 0.0, "DD-r²SCAN": 0.07, "HISS": 0.04, "r²SCAN": 0.03}, "Marcus's_barrier_eV": {"HSE06": 0.0, "DD-r²SCAN": 0.02, "HISS": 0.02, "r²SCAN": 0.05}, "emitted_light_eV": {"DD-r²SCAN": 0.53, "HISS": 0.46}, "absorbed_light_that_frees_the_carrier_eV": {"HSE06": 3.26, "DD-r²SCAN": 3.77, "HISS": 3.86, "r²SCAN": 2.43}, "doubts_on_the_cross_section": "A value over 1.4e-14 cm² passes what s-wave scattering allows at 300 K, so it only shows that the capture is very fast.", "direct_multiphonon_cross_section_at_300_K_cm²": {"HSE06": 4.5e-13, "DD-r²SCAN": 9.2e-14, "HISS": 1.7e-13, "r²SCAN": 1.4e-13}, "its_range_among_the_hybrids_in_decades": 0.7, "in_HSE06": {"coupling_eV_per_u½Å": 0.02, "coupling_taken_at": "Lu_Hf–F_i(-1)", "Sommerfeld_factor_at_300_K": 30.0, "coefficient_at_300_K_cm³_per_s": 2.9e-06, "cross_section_cm²": {"150 K": 9.8e-13, "450 K": 2.7e-13}, "its_activation_energy_near_300_K_eV": -0.03}}, "agreement_between_methods": {"the_level_lies": {"in the gap's lower half": "HSE06, DD-r²SCAN, HISS and r²SCAN"}, "the_lower_barrier_on_the_curves_is": {"the hole's": "HSE06, DD-r²SCAN, HISS and r²SCAN"}, "the_electron's_capture_is": {"inverted": "HSE06, DD-r²SCAN, HISS and r²SCAN"}, "the_hole's_capture_is": {"inverted": "HSE06, DD-r²SCAN and HISS", "not inverted": "r²SCAN"}, "range_of_λ_among_the_hybrids_as_percent_of_its_mean": 8}, "atoms_in_HSE06": {"orbital_that_takes_the_carrier": "By Löwdin's projections at x = 0.5 and one k-point, which can make like atoms differ, it has 58% on O2 (mostly p), 21% on O12 (mostly p) and 6% on F1 (mostly p), and 6% on the half of the atoms that is furthest from the defect.", "bonds_and_near_distances_that_change_most_Å_from_-1_to_-2": ["O2–O12 2.15 → 2.43", "Hf2–F1 2.392 → 2.173", "Hf1–O2 2.171 → 2.003", "O13–Hf1 2.199 → 2.338", "O11–Hf3 2.219 → 2.324", "O2–Lu1 2.320 → 2.217", "Hf4–O12 2.135 → 2.040"], "columns": "atom | place at x = 0, in Å from the defect's middle | move to x = 1, in Å | moments at x = 0 and 1, in μB | Bader charges likewise", "nearest_atoms": ["Lu1 | -1.10 -0.25 0.42 | 0.07 0.04 -0.02 | 0.01 0.00 | 2.26 2.25", "F1 | 1.10 0.25 -0.42 | 0.06 -0.13 -0.20 | 0.07 0.00 | -0.79 -0.82", "O1 | -0.05 -2.01 -0.28 | -0.02 -0.03 0.00 | 0.00 0.00 | -1.35 -1.35", "O2 | 0.32 1.38 1.26 | 0.03 -0.04 -0.10 | 0.64 0.00 | -0.92 -1.35", "Hf1 | 1.74 2.33 -0.09 | -0.07 -0.08 0.04 | 0.01 0.00 | 2.79 2.77", "O3 | -0.32 -0.98 2.35 | -0.01 0.00 -0.01 | 0.00 0.00 | -1.36 -1.36", "O4 | -1.81 1.26 -1.06 | -0.01 0.01 -0.01 | 0.00 0.00 | -1.42 -1.42", "O5 | -2.75 -1.43 1.44 | 0.01 0.01 -0.01 | 0.00 0.00 | -1.42 -1.42", "O6 | -2.35 1.31 1.64 | 0.01 0.00 0.00 | 0.00 0.00 | -1.40 -1.40", "O7 | -2.33 -1.36 -1.27 | 0.00 0.00 -0.02 | 0.00 0.00 | -1.41 -1.41", "O8 | 1.11 1.89 -2.13 | -0.01 0.01 0.00 | 0.00 0.00 | -1.35 -1.35", "Hf2 | 2.12 0.16 -2.58 | -0.01 -0.02 0.01 | 0.00 0.00 | 2.78 2.78", "O9 | 2.87 -1.36 -1.23 | 0.04 -0.04 -0.02 | 0.00 0.00 | -1.40 -1.39", "O10 | 3.36 1.21 -1.02 | 0.00 -0.01 0.01 | 0.00 0.00 | -1.40 -1.41", "O11 | 2.38 -1.41 1.40 | 0.00 0.00 -0.02 | 0.00 0.00 | -1.41 -1.41", "Hf3 | 1.36 0.11 2.66 | -0.08 0.10 -0.03 | -0.01 0.00 | 2.76 2.75", "O12 | 0.07 1.58 3.39 | -0.04 -0.06 0.18 | 0.23 0.00 | -1.22 -1.34", "O13 | 2.83 3.86 -1.21 | 0.02 0.02 -0.01 | 0.00 0.00 | -1.40 -1.41", "O14 | -0.30 0.80 5.93 | -0.03 0.02 0.09 | 0.01 0.00 | -1.36 -1.36", "Hf4 | 0.88 2.31 5.23 | -0.01 -0.02 0.04 | 0.01 0.00 | 2.77 2.76"]}, "curves_in_HSE06": {"columns": "x | Q in u½Å | the cell's energy in eV above its own minimum, of Lu_Hf–F_i(-1) | of Lu_Hf–F_i(-2). Brackets mark a point that the curve leaves out, as one charge's electrons are changing their state there or before it, and a dash one that wasn't obtained.", "points": ["-1.37 | -4.70 | 2.616 | (7.813)", "-1.03 | -3.52 | 1.414 | 5.868", "-0.69 | -2.35 | 0.612 | 4.070", "-0.34 | -1.18 | 0.149 | 2.585", "0.00 | 0.00 | 0.000 | 1.436", "0.25 | 0.86 | 0.075 | 0.811", "0.50 | 1.71 | 0.294 | 0.363", "0.75 | 2.57 | 0.642 | 0.091", "1.00 | 3.43 | (1.080) | 0.000", "1.31 | 4.49 | (1.376) | 0.145", "1.63 | 5.59 | – | 0.609", "1.95 | 6.67 | – | 1.413", "2.27 | 7.77 | – | 2.618"]}, "host_crystal": {"primitive_cell_Å": ["5.1136 0.0000 -0.0068", "0.0000 5.1816 0.0000", "-0.8647 0.0000 5.2237"], "supercell_matrix": [[-1, 2, -1], [1, 2, 1], [2, -1, -1]], "nearest_image_Å": 12.4, "means_over_directions_in_r²SCAN": {"optical_permittivity": 4.55, "static_permittivity": 17.6, "mean_longitudinal_optical_phonon_meV": 83}, "masses_of_one_band_and_valley_in_HSE06": {"electron": {"density_of_states": 1.6, "harmonic_mean": 1.3}, "hole": {"density_of_states": 3.1, "harmonic_mean": 2.7}}}, "notes_on_the_results": {"notes_with_values_in_HSE06_unless_they_name_another_method": ["This Lu_Hf–F_i(-1) lies 0.11 eV above the lowest that was found at that charge, and so is metastable. The level between the two charges' lowest states is at 1.65 eV from the valence band's edge."]}, "run_times": ["HSE06 relaxation and search for lower electronic states in our DFT code, 4 runs (145 atoms): 30 to 46 s each on one H100.", "HSE06 in our DFT code: both charges' relaxations, the points of both curves, and the searches for lower electronic states (145 atoms): 242 s on one H100.", "HSE06 relaxation of the perfect supercell, and band edges in the primitive cell, in our DFT code (144 atoms): 19 s on one H200.", "HSE06 electron–phonon couplings with the band edges in our DFT code (145 atoms): 162 s on one H100.", "DD-r²SCAN in our DFT code: both charges' relaxations, the points of both curves, and the searches for lower electronic states (145 atoms): 323 s on one H100.", "DD-r²SCAN relaxation of the perfect supercell, and band edges in the primitive cell, in our DFT code (144 atoms): 26 s on one H200.", "HISS in our DFT code: both charges' relaxations, the points of both curves, and the searches for lower electronic states (145 atoms): 355 s on one H100.", "HISS relaxation of the perfect supercell, and band edges in the primitive cell, in our DFT code (144 atoms): 49 s on one H200.", "r²SCAN in our DFT code: both charges' relaxations, the points of both curves, and the searches for lower electronic states (145 atoms): 1,607 s on 32 vCPUs (Intel Xeon 6975P-C).", "r²SCAN relaxation of the perfect supercell, and band edges in the primitive cell, in our DFT code (144 atoms): 21 s on 32 vCPUs (AMD EPYC)."]}